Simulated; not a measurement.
{"formula": "CaAu6Sn", "space_group": "P-1", "property": "Mössbauer parameters", "of": {"nucleus": "119Sn"}, "method": {"name": "r²SCAN", "program": "dft", "known_error": "In our tests its isomer shifts missed 27 measured ones by 0.12 mm/s on average, and its splittings were typically a quarter off, and too large for tin(II)."}, "notes": ["The parameters are for atoms at rest. Velocities are for the γ ray of 23.87 keV. The splitting has the sign of eQVzz, for the excited level's tabulated quadrupole moment Q of −132 mb (Stone, IAEA, INDC(NDS)-0833, 2021).", "The isomer shift is against CaSnO₃ or SnO₂, from the density at the nucleus by a straight line that is fitted to the measured shifts of 27 sites. How well it ranks similar crystals hasn't been tested.", "Spin–orbit coupling is left out, which can move the gradients at and beside Au and Sn. In our tests it moved some heavy elements' by next to nothing, and Bi's in Bi₂Se₃ by over half.", "Where the asymmetry is near 1, the signs and Vzz's axis say little."], "structure": {"cell": {"a": 5.48, "b": 5.402, "c": 5.965, "alpha": 79.77, "beta": 70.06, "gamma": 88.36}, "sites": [["Ca", "1a", 0, 0, 0], ["Au", "2i", 0.0169, 0.4382, 0.2493], ["Au", "2i", 0.2719, 1.0147, 0.4418], ["Au", "2i", 0.4895, 0.7387, 0.0427], ["Sn", "1h", 0.5, 0.5, 0.5]], "relaxed_in": "r²SCAN", "starting_structure": "a calculated one from the Alexandria database"}, "values": {"sites": {"Sn": {"isomer_shift_mm_per_s": 2.29, "quadrupole_splitting_mm_per_s": -1.26, "Vzz_1e21_V_per_m2": 13.4, "asymmetry": 0.92, "Vzz_axis": "at 89° to its shortest bond (to Au)"}}}, "ground_state": {"method": "r²SCAN", "program": "dft", "energy_above_hull_meV_per_atom": 59, "magnetic_order": "none"}, "notes_on_the_results": {"notes": ["By Löwdin's projections, Sn's valence shell holds 1.69 s and 2.80 p electrons, of which the p orbital along the axis of Vzz holds 0.87 electrons, and the two across it 0.97 each on average. These counts move charge from anions to cations, so they compare only between sites with like neighbours, and to about 0.03 electron. In our tests an imbalance of under 0.2 electron followed the gradient poorly. In a few test crystals an s electron was worth about +3.6 mm/s of shift, and a p electron −0.4."]}, "run_times": {"this_property": ["r²SCAN single point with electric field gradients, 2 runs (8 atoms): 44 s (1,200 k-points) and 60 s (2,640 k-points) on 16 vCPUs.", "r²SCAN single point (8 atoms, 567 k-points): 29 s on 16 vCPUs (AMD EPYC).", "Together these used 35 vCPU-minutes."]}}